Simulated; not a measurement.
{"pair": "Cl–W", "atomic_numbers": [17, 74], "series": ["Short-range repulsion between Cl and another atom", "Short-range repulsion between W and another atom"], "about": "The energy of two neutral atoms as they're pushed together, over that of the separate atoms in the same method. It sets how an ion scatters and slows in plasma etching, sputtering and implantation. Each value is that of the lowest electronic state found with the nuclei at rest. A real collision can be too fast to stay in that state, and can eject electrons, and in a solid the neighbours change the last few eV.", "method": "All-electron calculations in PySCF, spin-unrestricted, with scalar relativity (spin-free X2C), Gaussian nuclei, density fitting and no spin–orbit coupling. The basis is Dyall's uncontracted all-electron triple-zeta one, to which we added even-tempered diffuse functions, and d and f functions in its gaps. It has no counterpoise correction. Of the functionals, r²SCAN is the main one, and only ωB97M-V has a term for dispersion.", "search": "At each distance r²SCAN searched the spins and the numbers of filled σ, π, δ and φ orbitals, in the like double-zeta basis, with real orbitals and the symmetry C2v. It moved one electron at a time, tried the neighbouring distances' configurations and orbitals, and tried opposite spins on the two atoms. The other methods ranked up to twelve of its configurations within 2 eV of its lowest, in that basis. Its own lowest few and each of theirs were then run in the triple-zeta basis, where each method gives its lowest. They all start from r²SCAN's orbitals, so they can miss a state that it puts higher or lacks, as where Hartree–Fock would part the two spins further, or slide into another of the same symmetry. No solution's stability was tested, so one may be a saddle point, and too high. For each free atom, up to eight within 2 eV were run in every method. A d-block atom was also run from every high-spin filling of its s and d orbitals, and of their hybrids. Under about 100 eV, Hartree–Fock then made a like search of its own for the pair, and gives the lower of its two results. MP2 and CCSD(T) weren't run on that search's states.", "correlated_methods": "CCSD(T) is unrestricted MP2 in the triple-zeta basis, plus the difference between CCSD(T) and MP2 in the double-zeta one, without its highest empty orbitals. For the pair it's the lowest over the configurations that are lowest in r²SCAN, ωB97M-V or MP2. A run with an amplitude over 0.6 has broken down, and isn't counted, for the pair or for an atom. CCSD(T) also needs the same Hartree–Fock determinant in both bases. So under 100 eV it isn't given where a jump in the difference between their MP2 correlation energies suggests otherwise, as at about 0.2% of points. MP2 and CCSD(T) correlate the outer 35 of the 91 electrons, and are given only at distances where a gap still lies between those and the rest. In MP2 tests of four heavy pairs that freeze shallow shells, that raised the repulsion by up to 4% at 20 to 110 eV, and by up to 16% at a few eV.", "formulas": "ZBL, Kr–C and Molière aren't calculations of this pair. They're the general screened Coulomb formulas that simulators of sputtering and implantation use, with the last two on Firsov's screening length, as in SDTrimSP's manual (Mutzke et al., report IPP 2019-02).", "numerical_checks": "A sample of 89 pairs was searched again, about twice as widely. Atoms with open d shells are the hardest to search, and there is one such atom in 39 of those pairs, and two in 14. Of the sample's 1845 distances, the second search was over 0.05 eV lower at 5 (at worst by 0.08 eV, for Mg–La at 2.2 Å, or 4% of its energy of 2.11 eV), and the first at 4 (at worst by 0.12 eV, for Br–Zr at 2 Å, or 7.1% of its energy of -1.67 eV). At 24 test geometries of 12 pairs, a much finer grid, exact integrals on the same density, and dropping fewer nearly dependent functions each moved r²SCAN's repulsion by at most 0.004 eV, and at most 0.7%.", "lab_check": "This sort of pair hasn't been checked against measurements, which we have only for pairs of noble gases. Pairs of noble gases missed our check against 26 curves of 14 pairs, which were fitted to the scattering of fast beams between 1954 and 1974, and mostly come from one review (Leonas, Sov. Phys. Usp. 15, 266 (1973)). At the middles of those curves, from 0.4 to 78 eV, r²SCAN's closest approach is off by a mean 5.4% (the mark was 5%, the signed mean is +3.7% and the worst 13%), CCSD(T)'s by 5.4% and the ZBL formula's by 9.7%. In its changes between pairs, of a mean 0.61 Å, r²SCAN is off by 21% (the mark was a third), with the right sign in 219 of the 222 over 0.1 Å.", "doubts": ["All the methods lack spin–orbit coupling, which is strong in W. In rough tests of six pairs with W, Pt, Pb or Bi (smeared r²SCAN without spin, in the double-zeta basis), it raised the repulsion by 8 to 48% at 2 to 5 eV, and moved it by up to 5% near 35 eV, and by at most 0.6% over 200 eV. So the last few eV are probably too low, and the free atom's spin needn't be the real one's."], "free_atoms_in_r²SCAN": {"Cl": {"spin": 1, "highest_filled_level_eV": -8.44}, "W": {"spin": 6, "highest_filled_level_eV": -4.3}}, "energies_eV": [{"distance_Å": 0.3, "r²SCAN": 7337.4, "LDA": 7321.9, "PBE0": 7334.7, "ωB97M-V": 7338.0, "Hartree–Fock": 7343.4, "ZBL": 7997.4, "Kr–C": 7494.0, "Molière": 7921.0}, {"distance_Å": 0.35, "r²SCAN": 4903.8, "LDA": 4890.5, "PBE0": 4901.5, "ωB97M-V": 4904.5, "Hartree–Fock": 4908.7, "ZBL": 5378.0, "Kr–C": 5027.3, "Molière": 5554.4}, {"distance_Å": 0.4, "r²SCAN": 3392.5, "LDA": 3380.4, "PBE0": 3390.5, "ωB97M-V": 3393.0, "Hartree–Fock": 3397.5, "MP2": 3394.9, "CCSD(T)": 3395.6, "ZBL": 3742.0, "Kr–C": 3481.7, "Molière": 4017.5}, {"distance_Å": 0.45, "r²SCAN": 2388.3, "LDA": 2378.1, "PBE0": 2386.7, "ωB97M-V": 2388.6, "Hartree–Fock": 2392.3, "MP2": 2388.4, "CCSD(T)": 2389.5, "ZBL": 2675.7, "Kr–C": 2473.9, "Molière": 2970.8}, {"distance_Å": 0.5, "r²SCAN": 1711.5, "LDA": 1702.8, "PBE0": 1710.4, "ωB97M-V": 1711.8, "Hartree–Fock": 1714.8, "MP2": 1710.2, "CCSD(T)": 1711.3, "ZBL": 1956.4, "Kr–C": 1795.7, "Molière": 2232.8}, {"distance_Å": 0.6, "r²SCAN": 939.0, "LDA": 932.7, "PBE0": 938.7, "ωB97M-V": 939.6, "Hartree–Fock": 943.0, "MP2": 937.2, "CCSD(T)": 938.9, "ZBL": 1101.9, "Kr–C": 995.9, "Molière": 1305.4}, {"distance_Å": 0.7, "r²SCAN": 554.7, "LDA": 549.4, "PBE0": 554.8, "ωB97M-V": 555.4, "Hartree–Fock": 559.9, "MP2": 553.2, "CCSD(T)": 555.0, "ZBL": 654.0, "Kr–C": 582.2, "Molière": 787.8}, {"distance_Å": 0.8, "r²SCAN": 338.8, "LDA": 333.8, "PBE0": 339.0, "ωB97M-V": 339.4, "Hartree–Fock": 344.8, "MP2": 337.5, "CCSD(T)": 339.4, "ZBL": 403.5, "Kr–C": 353.9, "Molière": 485.9}, {"distance_Å": 0.9, "r²SCAN": 209.1, "LDA": 204.5, "PBE0": 209.2, "ωB97M-V": 209.6, "Hartree–Fock": 215.6, "MP2": 207.3, "CCSD(T)": 209.4, "ZBL": 256.7, "Kr–C": 221.3, "Molière": 304.6}, {"distance_Å": 1.0, "r²SCAN": 131.5, "LDA": 127.5, "PBE0": 131.7, "ωB97M-V": 132.0, "Hartree–Fock": 138.5, "MP2": 129.5, "CCSD(T)": 131.6, "ZBL": 167.4, "Kr–C": 141.5, "Molière": 193.3}, {"distance_Å": 1.1, "r²SCAN": 84.25, "LDA": 80.66, "PBE0": 84.46, "ωB97M-V": 84.71, "Hartree–Fock": 90.75, "MP2": 82.37, "CCSD(T)": 84.22, "ZBL": 111.6, "Kr–C": 91.9, "Molière": 124.0}, {"distance_Å": 1.2, "r²SCAN": 53.41, "LDA": 50.31, "PBE0": 53.59, "ωB97M-V": 53.7, "Hartree–Fock": 59.41, "MP2": 52.01, "CCSD(T)": 53.44, "ZBL": 75.79, "Kr–C": 60.45, "Molière": 80.16}, {"distance_Å": 1.3, "r²SCAN": 33.46, "LDA": 30.63, "PBE0": 33.58, "ωB97M-V": 33.62, "Hartree–Fock": 38.68, "MP2": 32.19, "CCSD(T)": 33.41, "ZBL": 52.38, "Kr–C": 40.16, "Molière": 52.19}, {"distance_Å": 1.4, "r²SCAN": 20.47, "LDA": 17.88, "PBE0": 20.47, "ωB97M-V": 20.41, "Hartree–Fock": 24.95, "MP2": 19.35, "CCSD(T)": 20.35, "ZBL": 36.78, "Kr–C": 26.89, "Molière": 34.19}, {"distance_Å": 1.5, "r²SCAN": 11.66, "LDA": 9.333, "PBE0": 11.61, "ωB97M-V": 11.49, "Hartree–Fock": 15.75, "MP2": 10.83, "CCSD(T)": 11.55, "ZBL": 26.21, "Kr–C": 18.12, "Molière": 22.51}, {"distance_Å": 1.6, "r²SCAN": 5.816, "LDA": 3.693, "PBE0": 5.767, "ωB97M-V": 5.569, "Hartree–Fock": 9.234, "MP2": 5.09, "CCSD(T)": 5.635, "ZBL": 18.93, "Kr–C": 12.27, "Molière": 14.88}, {"distance_Å": 1.8, "r²SCAN": -0.693, "LDA": -2.162, "PBE0": -0.572, "ωB97M-V": -0.788, "Hartree–Fock": 1.73, "MP2": -0.815, "CCSD(T)": -0.716, "ZBL": 10.22, "Kr–C": 5.702, "Molière": 6.582}, {"distance_Å": 2.0, "r²SCAN": -3.395, "LDA": -4.311, "PBE0": -3.297, "ωB97M-V": -3.334, "Hartree–Fock": -1.545, "MP2": -3.433, "CCSD(T)": -3.246, "ZBL": 5.742, "Kr–C": 2.685, "Molière": 2.948}], "closest_approach": {"about": "The turning point of a head-on collision with that energy in the centre-of-mass frame, by interpolating each method's energies.", "values": [{"energy_eV": 1, "distance_Å": {"r²SCAN": 1.729, "LDA": 1.67, "PBE0": 1.732, "ωB97M-V": 1.723, "Hartree–Fock": 1.831, "MP2": 1.719, "CCSD(T)": 1.725, "ZBL": 2.672, "Kr–C": 2.267, "Molière": 2.273}, "formulas'_errors_in_%_of_r²SCAN's_distance": {"ZBL": 54.6, "Kr–C": 31.1, "Molière": 31.5}, "of_the_methods_but_Hartree–Fock": {"spread_in_%_of_r²SCAN's_distance": 3.6, "against_ZBL": "all stop the atoms closer together"}}, {"energy_eV": 3, "distance_Å": {"r²SCAN": 1.667, "LDA": 1.616, "PBE0": 1.668, "ωB97M-V": 1.661, "Hartree–Fock": 1.753, "MP2": 1.653, "CCSD(T)": 1.663, "ZBL": 2.239, "Kr–C": 1.97, "Molière": 1.996}, "formulas'_errors_in_%_of_r²SCAN's_distance": {"ZBL": 34.3, "Kr–C": 18.2, "Molière": 19.7}, "of_the_methods_but_Hartree–Fock": {"spread_in_%_of_r²SCAN's_distance": 3.1, "against_ZBL": "all stop the atoms closer together"}}, {"energy_eV": 10, "distance_Å": {"r²SCAN": 1.525, "LDA": 1.49, "PBE0": 1.524, "ωB97M-V": 1.522, "Hartree–Fock": 1.586, "MP2": 1.512, "CCSD(T)": 1.523, "ZBL": 1.807, "Kr–C": 1.653, "Molière": 1.697}, "formulas'_errors_in_%_of_r²SCAN's_distance": {"ZBL": 18.6, "Kr–C": 8.4, "Molière": 11.3}, "of_the_methods_but_Hartree–Fock": {"spread_in_%_of_r²SCAN's_distance": 2.2, "against_ZBL": "all stop the atoms closer together"}}, {"energy_eV": 30, "distance_Å": {"r²SCAN": 1.323, "LDA": 1.304, "PBE0": 1.324, "ωB97M-V": 1.324, "Hartree–Fock": 1.358, "MP2": 1.314, "CCSD(T)": 1.322, "ZBL": 1.46, "Kr–C": 1.373, "Molière": 1.431}, "formulas'_errors_in_%_of_r²SCAN's_distance": {"ZBL": 10.3, "Kr–C": 3.8, "Molière": 8.2}, "of_the_methods_but_Hartree–Fock": {"spread_in_%_of_r²SCAN's_distance": 1.5, "against_ZBL": "all stop the atoms closer together"}}, {"energy_eV": 100, "distance_Å": {"r²SCAN": 1.061, "LDA": 1.053, "PBE0": 1.062, "ωB97M-V": 1.063, "Hartree–Fock": 1.077, "MP2": 1.057, "CCSD(T)": 1.061, "ZBL": 1.128, "Kr–C": 1.08, "Molière": 1.149}, "formulas'_errors_in_%_of_r²SCAN's_distance": {"ZBL": 6.3, "Kr–C": 1.8, "Molière": 8.3}, "of_the_methods_but_Hartree–Fock": {"spread_in_%_of_r²SCAN's_distance": 0.9, "against_ZBL": "all stop the atoms closer together"}}, {"energy_eV": 300, "distance_Å": {"r²SCAN": 0.825, "LDA": 0.822, "PBE0": 0.825, "ωB97M-V": 0.825, "Hartree–Fock": 0.829, "MP2": 0.824, "CCSD(T)": 0.825, "ZBL": 0.865, "Kr–C": 0.835, "Molière": 0.903}, "formulas'_errors_in_%_of_r²SCAN's_distance": {"ZBL": 4.8, "Kr–C": 1.2, "Molière": 9.5}, "of_the_methods_but_Hartree–Fock": {"spread_in_%_of_r²SCAN's_distance": 0.5, "against_ZBL": "all stop the atoms closer together"}}, {"energy_eV": 1000, "distance_Å": {"r²SCAN": 0.589, "LDA": 0.588, "PBE0": 0.589, "ωB97M-V": 0.589, "Hartree–Fock": 0.59, "MP2": 0.589, "CCSD(T)": 0.589, "ZBL": 0.618, "Kr–C": 0.599, "Molière": 0.652}, "formulas'_errors_in_%_of_r²SCAN's_distance": {"ZBL": 4.9, "Kr–C": 1.8, "Molière": 10.8}, "of_the_methods_but_Hartree–Fock": {"spread_in_%_of_r²SCAN's_distance": 0.2, "against_ZBL": "all stop the atoms closer together"}}, {"energy_eV": 3000, "distance_Å": {"r²SCAN": 0.4172, "LDA": 0.4167, "PBE0": 0.4172, "ωB97M-V": 0.4173, "Hartree–Fock": 0.4175, "MP2": 0.4173, "CCSD(T)": 0.4173, "ZBL": 0.4325, "Kr–C": 0.4214, "Molière": 0.4483}, "formulas'_errors_in_%_of_r²SCAN's_distance": {"ZBL": 3.7, "Kr–C": 1.0, "Molière": 7.4}, "of_the_methods_but_Hartree–Fock": {"spread_in_%_of_r²SCAN's_distance": 0.1, "against_ZBL": "all stop the atoms closer together"}}]}, "momentum_transfer_cross_section": {"about": "The classical scattering integral of 1 − cos θ over the impact area, at that energy in the centre-of-mass frame, by our own quadrature. A calculated curve counts only where it's positive, so the pair's attraction is left out. The nuclear stopping is the energy that the moving atom loses to one at rest, integrated over the impact area, and so is that area times half its loss in a head-on collision. It's for the elements' mean masses, and leaves out electronic stopping.", "values": [{"energy_eV": 100, "area_Å²": {"r²SCAN": 4.13, "LDA": 4.05, "PBE0": 4.13, "ωB97M-V": 4.14, "Hartree–Fock": 4.28, "MP2": 4.09, "CCSD(T)": 4.13, "ZBL": 4.67, "Kr–C": 4.25, "Molière": 4.74}, "formulas'_errors_in_%_of_r²SCAN's_area": {"ZBL": 13.2, "Kr–C": 3.0, "Molière": 14.9}, "nuclear_stopping": {"Cl on W": {"energy_in_the_laboratory_eV": 119, "eV_Å²": {"r²SCAN": 133.0, "ZBL": 151.0}}, "W on Cl": {"energy_in_the_laboratory_eV": 619, "eV_Å²": {"r²SCAN": 692.0, "ZBL": 783.0}}}}, {"energy_eV": 300, "area_Å²": {"r²SCAN": 2.56, "LDA": 2.54, "PBE0": 2.57, "ωB97M-V": 2.57, "Hartree–Fock": 2.6, "MP2": 2.55, "CCSD(T)": 2.57, "ZBL": 2.82, "Kr–C": 2.62, "Molière": 3.03}, "formulas'_errors_in_%_of_r²SCAN's_area": {"ZBL": 9.8, "Kr–C": 2.1, "Molière": 18.1}, "nuclear_stopping": {"Cl on W": {"energy_in_the_laboratory_eV": 358, "eV_Å²": {"r²SCAN": 249.0, "ZBL": 273.0}}, "W on Cl": {"energy_in_the_laboratory_eV": 1856, "eV_Å²": {"r²SCAN": 1290.0, "ZBL": 1420.0}}}}, {"energy_eV": 1000, "area_Å²": {"r²SCAN": 1.37, "LDA": 1.36, "PBE0": 1.37, "ωB97M-V": 1.37, "Hartree–Fock": 1.37, "MP2": 1.37, "CCSD(T)": 1.37, "ZBL": 1.5, "Kr–C": 1.4, "Molière": 1.66}, "formulas'_errors_in_%_of_r²SCAN's_area": {"ZBL": 9.3, "Kr–C": 2.6, "Molière": 21.7}, "nuclear_stopping": {"Cl on W": {"energy_in_the_laboratory_eV": 1193, "eV_Å²": {"r²SCAN": 442.0, "ZBL": 483.0}}, "W on Cl": {"energy_in_the_laboratory_eV": 6186, "eV_Å²": {"r²SCAN": 2290.0, "ZBL": 2510.0}}}}, {"energy_eV": 3000, "area_Å²": {"r²SCAN": 0.705, "LDA": 0.703, "PBE0": 0.704, "ωB97M-V": 0.705, "Hartree–Fock": 0.705, "MP2": 0.705, "CCSD(T)": 0.705, "ZBL": 0.765, "Kr–C": 0.724, "Molière": 0.844}, "formulas'_errors_in_%_of_r²SCAN's_area": {"ZBL": 8.6, "Kr–C": 2.8, "Molière": 19.7}, "nuclear_stopping": {"Cl on W": {"energy_in_the_laboratory_eV": 3578, "eV_Å²": {"r²SCAN": 684.0, "ZBL": 742.0}}, "W on Cl": {"energy_in_the_laboratory_eV": 18558, "eV_Å²": {"r²SCAN": 3540.0, "ZBL": 3850.0}}}}]}, "electronic_states": {"about": "In r²SCAN. The screening is the energy as a share of the bare nuclei's repulsion. The spin is the excess of electrons with one spin over those with the other, or 2S. Where S² is well over S(S + 1), the determinant mixes several spin states, and its spin needn't be the true ground state's. Other methods' spins are given where their lowest configuration's differs. A dipole is positive if the second atom's end is. The next configuration's energy is over the lowest's, and is given only where one that was run lies within 1 eV. It has to differ in its numbers of σ, π, δ or φ electrons, or of doubly filled orbitals.", "values": [{"distance_Å": 0.3, "screening": 0.122, "electrons": "33 σ, 38 π, 16 δ, 4 φ", "spin": 3, "S²": 3.76, "highest_filled_level_eV": -4.63, "dipole_D": -2.75, "starts_tried": 11}, {"distance_Å": 0.35, "screening": 0.0947, "electrons": "33 σ, 38 π, 16 δ, 4 φ", "spin": 3, "S²": 3.76, "highest_filled_level_eV": -4.64, "dipole_D": -3.67, "starts_tried": 13}, {"distance_Å": 0.4, "screening": 0.0749, "electrons": "34 σ, 37 π, 16 δ, 4 φ", "spin": 1, "S²": 0.77, "highest_filled_level_eV": -4.1, "dipole_D": -3.69, "spin_in_other_methods": {"Hartree–Fock": 3}, "next_configuration_eV": 0.17, "starts_tried": 11}, {"distance_Å": 0.45, "screening": 0.0593, "electrons": "34 σ, 37 π, 16 δ, 4 φ", "spin": 1, "S²": 0.76, "highest_filled_level_eV": -3.96, "dipole_D": -3.24, "spin_in_other_methods": {"Hartree–Fock": 3}, "next_configuration_eV": 0.41, "starts_tried": 11}, {"distance_Å": 0.5, "screening": 0.0472, "electrons": "34 σ, 37 π, 16 δ, 4 φ", "spin": 1, "S²": 0.76, "highest_filled_level_eV": -4.07, "dipole_D": -3.09, "spin_in_other_methods": {"Hartree–Fock": 3}, "next_configuration_eV": 0.16, "starts_tried": 11}, {"distance_Å": 0.6, "screening": 0.0311, "electrons": "33 σ, 38 π, 16 δ, 4 φ", "spin": 3, "S²": 3.75, "highest_filled_level_eV": -4.77, "dipole_D": -0.94, "spin_in_other_methods": {"LDA": 1}, "next_configuration_eV": 0.6, "starts_tried": 11}, {"distance_Å": 0.7, "screening": 0.0214, "electrons": "33 σ, 38 π, 16 δ, 4 φ", "spin": 3, "S²": 3.76, "highest_filled_level_eV": -5.01, "dipole_D": -0.25, "next_configuration_eV": 0.9, "starts_tried": 11}, {"distance_Å": 0.8, "screening": 0.015, "electrons": "33 σ, 38 π, 16 δ, 4 φ", "spin": 3, "S²": 3.76, "highest_filled_level_eV": -4.84, "dipole_D": 0.68, "spin_in_other_methods": {"LDA": 1, "MP2": 1}, "next_configuration_eV": 0.3, "starts_tried": 13}, {"distance_Å": 0.9, "screening": 0.0104, "electrons": "34 σ, 37 π, 16 δ, 4 φ", "spin": 1, "S²": 0.76, "highest_filled_level_eV": -4.09, "dipole_D": 0.96, "spin_in_other_methods": {"Hartree–Fock": 3}, "next_configuration_eV": 0.61, "starts_tried": 15}, {"distance_Å": 1.0, "screening": 0.00726, "electrons": "35 σ, 36 π, 16 δ, 4 φ", "spin": 1, "S²": 0.75, "highest_filled_level_eV": -3.82, "dipole_D": -2.33, "next_configuration_eV": 0.11, "starts_tried": 22}, {"distance_Å": 1.1, "screening": 0.00512, "electrons": "35 σ, 36 π, 16 δ, 4 φ", "spin": 1, "S²": 0.76, "highest_filled_level_eV": -4.15, "dipole_D": -0.92, "spin_in_other_methods": {"Hartree–Fock": 3}, "next_configuration_eV": 0.47, "starts_tried": 21}, {"distance_Å": 1.2, "screening": 0.00354, "electrons": "36 σ, 36 π, 15 δ, 4 φ", "spin": 1, "S²": 0.75, "highest_filled_level_eV": -4.16, "dipole_D": -0.56, "next_configuration_eV": 0.85, "starts_tried": 16}, {"distance_Å": 1.3, "screening": 0.0024, "electrons": "36 σ, 36 π, 15 δ, 4 φ", "spin": 1, "S²": 0.75, "highest_filled_level_eV": -3.57, "dipole_D": -0.07, "spin_in_other_methods": {"Hartree–Fock": 3}, "next_configuration_eV": 0.41, "starts_tried": 20}, {"distance_Å": 1.4, "screening": 0.00158, "electrons": "36 σ, 36 π, 15 δ, 4 φ", "spin": 1, "S²": 0.75, "highest_filled_level_eV": -3.28, "dipole_D": 0.12, "spin_in_other_methods": {"PBE0": 3, "ωB97M-V": 3, "Hartree–Fock": 3}, "next_configuration_eV": 0.03, "starts_tried": 21}, {"distance_Å": 1.5, "screening": 0.000966, "electrons": "36 σ, 37 π, 14 δ, 4 φ", "spin": 3, "S²": 3.77, "highest_filled_level_eV": -3.83, "dipole_D": 0.23, "next_configuration_eV": 0.29, "starts_tried": 15}, {"distance_Å": 1.6, "screening": 0.000514, "electrons": "36 σ, 37 π, 14 δ, 4 φ", "spin": 3, "S²": 3.77, "highest_filled_level_eV": -4.0, "dipole_D": 0.23, "spin_in_other_methods": {"Hartree–Fock": 5}, "next_configuration_eV": 0.24, "starts_tried": 20}, {"distance_Å": 1.8, "screening": -6.88e-05, "electrons": "35 σ, 38 π, 14 δ, 4 φ", "spin": 5, "S²": 8.76, "highest_filled_level_eV": -4.02, "dipole_D": 0.81, "spin_in_other_methods": {"LDA": 3, "ωB97M-V": 3, "CCSD(T)": 3}, "next_configuration_eV": 0.3, "starts_tried": 20}, {"distance_Å": 2.0, "screening": -0.000375, "electrons": "35 σ, 38 π, 14 δ, 4 φ", "spin": 5, "S²": 8.76, "highest_filled_level_eV": -4.41, "dipole_D": 1.59, "next_configuration_eV": 0.75, "starts_tried": 16}]}, "convergence_with_the_basis": [{"distance_Å": 0.4, "r²SCAN_eV": {"double_zeta": 3425.2, "triple_zeta": 3392.5, "quadruple_zeta": 3388.3}, "triple_over_quadruple_in_%": 0.1}, {"distance_Å": 0.8, "r²SCAN_eV": {"double_zeta": 345.4, "triple_zeta": 338.8, "quadruple_zeta": 337.6}, "triple_over_quadruple_in_%": 0.4}, {"distance_Å": 1.3, "r²SCAN_eV": {"double_zeta": 34.45, "triple_zeta": 33.46, "quadruple_zeta": 33.2}, "triple_over_quadruple_in_%": 0.8}, {"distance_Å": 1.6, "r²SCAN_eV": {"double_zeta": 6.095, "triple_zeta": 5.816, "quadruple_zeta": 5.751}, "triple_over_quadruple_in_%": 1.1}], "against_VASP": {"about": "How close VASP's PAW files can come. These are other runs than those above: r²SCAN without spin and with Fermi smearing of 0.3 eV, for the pair and its atoms, so that both codes treat spin and occupations alike. The values are free energies. VASP had its PBE-made files, a cubic box of 11 Å and the stated cutoff. Its error is against PySCF with all electrons, and includes those of its frozen cores, its overlapping spheres, its cutoff and its box, and that of PySCF's basis. The box's reached 3.5% in tests with Cs, at 3 eV. VASP's error is given as a percentage only where the all-electron repulsion is over 3 eV. A null is a run that didn't converge or finish, as VASP's may not where its spheres overlap far.", "values": [{"distance_Å": 0.9, "all_electrons_eV": 206.3, "VASP_eV": {"Cl and W at 400 eV": 117.9, "Cl and W_sv at 400 eV": 170.7, "Cl_h and W_sv_GW at 900 eV": 194.4}, "error_in_%": {"Cl and W at 400 eV": -42.8, "Cl and W_sv at 400 eV": -17.2, "Cl_h and W_sv_GW at 900 eV": -5.8}}, {"distance_Å": 1.0, "all_electrons_eV": 128.7, "VASP_eV": {"Cl and W at 400 eV": 86.51, "Cl and W_sv at 400 eV": 113.5, "Cl_h and W_sv_GW at 900 eV": 124.4}, "error_in_%": {"Cl and W at 400 eV": -32.8, "Cl and W_sv at 400 eV": -11.8, "Cl_h and W_sv_GW at 900 eV": -3.4}}, {"distance_Å": 1.1, "all_electrons_eV": 81.62, "VASP_eV": {"Cl and W at 400 eV": 63.48, "Cl and W_sv at 400 eV": 75.89, "Cl_h and W_sv_GW at 900 eV": 80.22}, "error_in_%": {"Cl and W at 400 eV": -22.2, "Cl and W_sv at 400 eV": -7.0, "Cl_h and W_sv_GW at 900 eV": -1.7}}, {"distance_Å": 1.2, "all_electrons_eV": 50.86, "VASP_eV": {"Cl and W at 400 eV": 45.33, "Cl and W_sv at 400 eV": 49.62, "Cl_h and W_sv_GW at 900 eV": 50.82}, "error_in_%": {"Cl and W at 400 eV": -10.9, "Cl and W_sv at 400 eV": -2.4, "Cl_h and W_sv_GW at 900 eV": -0.1}}, {"distance_Å": 1.3, "all_electrons_eV": 30.88, "VASP_eV": {"Cl and W at 400 eV": 30.57, "Cl and W_sv at 400 eV": 30.76, "Cl_h and W_sv_GW at 900 eV": 31.17}, "error_in_%": {"Cl and W at 400 eV": -1.0, "Cl and W_sv at 400 eV": -0.4, "Cl_h and W_sv_GW at 900 eV": 0.9}}, {"distance_Å": 1.4, "all_electrons_eV": 17.84, "VASP_eV": {"Cl and W at 400 eV": 18.88, "Cl and W_sv at 400 eV": 17.76, "Cl_h and W_sv_GW at 900 eV": 18.08}, "error_in_%": {"Cl and W at 400 eV": 5.8, "Cl and W_sv at 400 eV": -0.5, "Cl_h and W_sv_GW at 900 eV": 1.3}}, {"distance_Å": 1.5, "all_electrons_eV": 9.243, "VASP_eV": {"Cl and W at 400 eV": 10.17, "Cl and W_sv at 400 eV": 9.075, "Cl_h and W_sv_GW at 900 eV": 9.383}, "error_in_%": {"Cl and W at 400 eV": 10.0, "Cl and W_sv at 400 eV": -1.8, "Cl_h and W_sv_GW at 900 eV": 1.5}}, {"distance_Å": 1.6, "all_electrons_eV": 3.591, "VASP_eV": {"Cl and W at 400 eV": 4.146, "Cl and W_sv at 400 eV": 3.449, "Cl_h and W_sv_GW at 900 eV": 3.66}, "error_in_%": {"Cl and W at 400 eV": 15.4, "Cl and W_sv at 400 eV": -4.0, "Cl_h and W_sv_GW at 900 eV": 1.9}}, {"distance_Å": 1.8, "all_electrons_eV": -2.339, "VASP_eV": {"Cl and W at 400 eV": -2.206, "Cl and W_sv at 400 eV": -2.356, "Cl_h and W_sv_GW at 900 eV": -2.331}}, {"distance_Å": 2.0, "all_electrons_eV": -4.414, "VASP_eV": {"Cl and W at 400 eV": -4.386, "Cl and W_sv at 400 eV": -4.399, "Cl_h and W_sv_GW at 900 eV": -4.418}}, {"distance_Å": 2.2, "all_electrons_eV": -4.753, "VASP_eV": {"Cl and W at 400 eV": -4.734, "Cl and W_sv at 400 eV": -4.737, "Cl_h and W_sv_GW at 900 eV": -4.755}}]}, "run_times": ["a free atom's levels in PySCF, in r²SCAN and then Hartree–Fock, to choose its frozen core, 2 runs (1 atoms): 2 to 18 s each on 16 vCPUs (AMD EPYC).", "all-electron runs of a free atom in PySCF: a search of its configurations in r²SCAN, and then LDA, PBE0, ωB97M-V, Hartree–Fock, MP2 and CCSD(T), 2 runs (1 atoms): 6 to 309 s each on 16 vCPUs (AMD EPYC).", "all-electron runs of the pair at each distance in PySCF: a search of its configurations in r²SCAN, and then LDA, PBE0, ωB97M-V, Hartree–Fock, MP2 and CCSD(T) (2 atoms): 4,645 s on 32 vCPUs (AMD EPYC).", "a search of the pair's configurations, in all-electron Hartree–Fock in PySCF (2 atoms): 2,447 s on 16 vCPUs (Intel Xeon).", "all-electron runs of a free atom in PySCF, from each high-spin filling of its s and d orbitals: r²SCAN, LDA, PBE0, ωB97M-V, Hartree–Fock, MP2 and CCSD(T) (1 atoms): 292 s on 16 vCPUs (Intel Xeon).", "all-electron r²SCAN single points without spin in PySCF, of the pair and its atoms (2 atoms): 207 s on 16 vCPUs (AMD EPYC)."]}